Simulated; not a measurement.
{"material": "FeGe on CdSe(0001)", "family": "semiconductors under one contact", "design": {"semiconductor": "CdSe", "face": "(0001)", "contact": "FeGe"}, "method": "Our DFT code. The contact is strained by up to 7% to fit the semiconductor's face, in up to eight orientations. For each, the learned potential PET-MAD searches where the two crystals end and how their outer atoms lie. Cells are ranked by its interface energy plus its energy for straining 1 nm of the contact. The lowest four, of those within 0.4 J/m² of the lowest, are relaxed in r²SCAN with PAW at 480 eV. Each alternates semiconductor and contact, with no vacuum and two interfaces, which are searched separately. Unless the face is polar, its barrier is the mean of the two. The electrostatic potential in the semiconductor's middle places the bulk's HSE06 band edges against r²SCAN's Fermi level, and the result is the mean over the cells. A cell's k-mesh is shifted to leave out the zone's centre and its other high-symmetry points, so that r²SCAN's narrow gap holds the Fermi level back less. VASP supplied the edges' small steps from the k-mesh to the true extrema, and the valence edge's rise by spin–orbit coupling.", "check_against_measurements": {"summary": "The calculated electron barriers were compared with 84 published values, for cleanly laid metals and a few silicides on 16 semiconductors, and their difference between two semiconductors under one contact was 0.42 eV off (root mean square), or 0.38 eV without two partly finished cases. Diamond, SiC, GaN and ZnO were then set aside, as their barriers had been 0.6 to 1.2 eV off in separate checks of changing the contact, and on the other eleven it was 0.30 eV off, against 0.58 eV for predicting none, with barriers that were 0.16 eV too low on average, and nearly 0.4 eV on ZnS, ZnTe and CdTe. The difference between two contacts on one III–V crystal was worse than predicting none, and so was that between two nitrides or other such compounds on Si or Ge. On Ge, counting a later comparison, six of the seven contacts that were calculated under 0.35 eV measure 0.49 to 0.60. The ordered alloys, InAs, GaSb, AlSb, AlP, BP, BAs, BeTe, CdSe, the polar faces of CdS, compound contacts on any of these but Si and Ge, hole barriers, interface energies and the effect of changing the face are unchecked.", "properties": {"electron barrier": {"bar": "missed, with an error in a change of 0.42 eV, against a bar of 0.40 and 1.50 for predicting no change, once two partly finished cases are counted", "least_change_taken_as_resolved": "0.45 eV"}}, "failed": {"a barrier's change between two contacts on one III–V crystal": "an error in a change of 0.22 eV, against a bar of 0.40 and 0.17 for predicting no change", "a barrier's change between two nitrides or other such compounds on Si or Ge": "an error in a change of 0.36 eV, against a bar of 0.40 and 0.26 for predicting no change"}}, "no_result": "2 of its 2 cells gave no result, as their electrons didn't reach self-consistency, their distances or energies were impossible, or their runs were lost.", "run_times": ["structure search with the learned potential PET-MAD, 2 runs (214 to 215 atoms): 1,869 to 1,894 s each on 16 vCPUs (AMD EPYC).", "r²SCAN relaxation in our DFT code, with no result: 22,500 s on 60 vCPUs (Intel Xeon).", "r²SCAN relaxation in our DFT code (215 atoms): 4,543 s on 60 vCPUs (Intel Xeon).", "a step, with no result as it stopped with an error, 2 runs: 1,443 to 1,538 s each on 60 vCPUs (Intel Xeon)."]}